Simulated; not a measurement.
{"formula": "KNaPb2As2", "space_group": "P3m1", "property": "refractive index and optical absorption", "method": {"name": "r²SCAN with spin–orbit coupling, by independent particles, with the shift that would give HSE06's gap without the coupling, and without excitons, local fields or phonons", "program": "dft", "known_error": "In our tests it missed 15 measured gaps of compounds of Tl, Pb or Bi by 0.4 eV on average, mostly too low, and eight refractive indices were 4% too high."}, "notes": ["Each transition is smeared by 0.1 eV, which limits how well an onset is placed.", "The remaining notes are on the crystal's structure and ground state.", "The ground state's two gaps alone don't show whether spin–orbit coupling has inverted the bands.", "Without spin–orbit coupling, the gap in r²SCAN+rVV10 of a compound of Pb, Bi or Po can be far wider than the real one, as it is in PbTe and Bi₂Te₃.", "With spin–orbit coupling a gap in r²SCAN+rVV10 is usually too narrow, unless the bands are inverted, so it needn't be nearer the real one than the gap without."], "caution": "Some of these results are doubtful; see the notes after them.", "structure": {"cell": {"a": 4.234, "c": 11.655}, "sites": [["K", "1a", 0, 0, 0], ["Na", "1b", "1/3", "2/3", 0.4968], ["Pb", "1c", "2/3", "1/3", 0.2971], ["Pb", "1c", "2/3", "1/3", 0.7618], ["As", "1a", 0, 0, 0.642], ["As", "1b", "1/3", "2/3", 0.179]], "relaxed_in": "r²SCAN+rVV10", "starting_structure": "a calculated one from the Open Quantum Materials Database"}, "values": {"refractive_index_at_long_wavelengths": 3.59, "electronic_permittivity": 12.9, "refractive_index_at_589_nm": 3.96, "refractive_index_at_589_nm_by_polarisation": {"across c": 4.33, "along c": 3.1}, "birefringence_at_long_wavelengths": 0.527, "birefringence_at_589_nm": 1.222, "abbe_number": null, "onset_of_direct_absorption_at_1_per_μm_eV": 0.45, "onset_above_band_gap_eV": 0.1, "onset_of_direct_absorption_at_10_per_μm_eV": 1.54, "direct_absorption_at_589_nm_per_μm": 27, "efficiency_of_an_ideal_solar_cell_0.5_μm_thick_by_direct_absorption_percent": 6.6}, "ground_state": {"method": "r²SCAN+rVV10", "program": "dft", "energy_above_hull_meV_per_atom": 2, "magnetic_order": "none"}, "notes_on_the_results": {"notes": ["Every transition is moved up by 0.07 eV, which without the coupling would make the least direct gap 0.79 eV, as in HSE06. The coupling narrows r²SCAN's least direct gap by 0.34 eV, to 0.37 eV, which the shift makes 0.44 eV. It narrows r²SCAN's band gap by 0.20 eV, and the same change turns the 0.55 eV in HSE06 into 0.35 eV.", "The polarisations' onsets lie close together: their spread, from where one reaches 1 per μm to where all do, is 0.01 eV.", "Up to 7 eV, the mean ε₂, smoothed by 0.1 eV, has a peak of 14 at 2.7 eV.", "Light of 589 nm lies above the direct gap, so the index there is the real part of a complex one, which we haven't tested and which can change fast with the wavelength. The mean index doesn't rise from 656 nm to 486, where it is 4.06 and 3.72, so it has no Abbe number.", "Sunlight (AM1.5G) offers 67.8 mA/cm² above the band gap of 0.35 eV, of which a film 500 nm thick on a mirror, with no reflection at its front, absorbs 63.5 by direct transitions. With only the radiative loss of a perfect absorber with that gap, a film's efficiency would be 6.6%.", "Without the coupling, by the same functional and shift, absorption would reach 1 per μm at 0.79 eV, which is 0.24 eV above its band gap of 0.55 eV; at 589 nm the absorption would be 21 per μm and the index 4.25; a film's efficiency would be 13.7%.", "The coupling could be strong enough here to have inverted the bands, which this crystal's symmetry wouldn't show. If it has, this isn't an ordinary insulator's spectrum."]}, "run_times": {"this_property": ["r²SCAN single point, 2 runs (6 atoms): 11 s (54 k-points) and 16 s (243 k-points) on 4 vCPUs (Intel Xeon).", "r²SCAN single point with band energies, 5 runs (6 atoms, 144 k-points): from 16 s (bands at 21 k-points) to 42 s (bands at 123 k-points) on 4 vCPUs (Intel Xeon), summing to 1.9 min.", "HSE06 single point with band energies (6 atoms, 144 k-points, bands at 5 k-points): 89 s on 16 vCPUs (Intel Xeon).", "r²SCAN+SOC single point with band energies (6 atoms, 144 k-points, with a search for the band edges over many further k-points): 16 s on 16 vCPUs (Intel Xeon).", "r²SCAN+SOC ground state and band symmetries (6 atoms, 144 k-points): 29 s on 16 vCPUs (Intel Xeon).", "r²SCAN+SOC single point with independent-particle optics (6 atoms, 144 k-points, 9,216-point k-mesh for the optics, 142 bands): 12 min on 16 vCPUs (Intel Xeon).", "r²SCAN single point with independent-particle optics (6 atoms, 144 k-points, 9,216-point k-mesh for the optics, 71 bands): 98 s on 16 vCPUs (Intel Xeon).", "r²SCAN single point with independent-particle optics (6 atoms, 225 k-points, 71 bands, k·p interpolation between the k-points): 64 s on 4 vCPUs (Intel Xeon).", "Together these used 4.6 vCPU-hours."]}}